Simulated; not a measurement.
{"formula": "CaBr2", "space_group": "Pnnm", "property": "relaxed structure and ground state", "method": {"name": "r²SCAN0", "program": "dft", "in_general": "The crystal is relaxed with density functional theory in a plane-wave PAW code, using r²SCAN0, a hybrid of r²SCAN with a quarter of exact exchange, with spin. DFT starts from a learned potential's guess (PET-MAD or PET-OMat) where that lies near the starting structure, and from the starting structure too where the guess goes far. A few collinear magnetic orders are tried wherever a moment survives, and the relaxation keeps the starting symmetry unless such an order lowers it. All this is at 0 K, for perfectly ordered crystals, without zero-point energy, spin–orbit coupling, a Hubbard U or long-range dispersion forces. Here r²SCAN relaxes each crystal first and searches its magnetic orders. r²SCAN0 then relaxes it again on a coarser k-mesh, and its energy is corrected to the usual mesh by the change that r²SCAN shows between the two. In HSE06, where we tested it, that leaves an error of about 2 meV per atom in an insulator, and up to 20 in a metal. Where both functionals give a crystal no moments and a gap of over 0.15 eV, and r²SCAN shows that the coarser mesh displaces its structure, that is corrected in the same way."}, "values": {"volume_Å3_per_atom": 33.0, "density_g_per_cm3": 3.35, "formation_energy_eV_per_atom": -2.396, "band_gap_eV": 7.04, "least_direct_gap_eV": 7.04, "magnetic_order": "none"}, "structure": {"cell": {"a": 6.587, "b": 6.931, "c": 4.338}, "sites": [["Ca", "2a", 0, 0, 0], ["Br", "4g", 0.2644, 0.337, 0]], "relaxed_in": "r²SCAN0", "starting_structure": "a measured one from the Crystallography Open Database", "before_relaxation": {"space_group": "Pnnm", "cell": {"a": 6.584, "b": 6.871, "c": 4.342}, "sites": [["Ca", "2a", 0, 0, 0], ["Br", "4g", 0.275, 0.325, 0]]}}, "measured": ["Measured at an unlisted temperature: a = 6.584 Å, b = 6.871 Å and c = 4.342 Å (Brackett et al., Journal of Inorganic and Nuclear Chemistry 25, 1295, 1963; COD 4031227). The relaxed volume is 0.8% larger. In the measured cell, the relaxed fractional coordinates put every atom within 0.11 Å of its measured place."], "notes_on_the_results": {"notes": ["Relaxed CaBr₂: space group Pnnm, 6 atoms in the primitive cell, 33.00 Å³ per atom, 3.35 g/cm³", "Neighbours: Ca has 6 Br (4 at 2.90 and 2 at 2.91 Å) [CaBr₆ octahedron, angles 83 to 97°]. Br has 3 Ca (2 at 2.90 and 1 at 2.91 Å).", "Formation energy: −2.396 eV per atom, from fcc Ca (space group Fm-3m) and solid Br₂ (space group Cmce).", "Magnetism: no moments.", "r²SCAN had relaxed the crystal to 33.00 Å³ per atom.", "Band gap (r²SCAN0): 7.04 eV, direct, at Γ. On this structure r²SCAN's gap is 5.18 eV, and direct."]}, "run_times": {"this_calculation": ["r²SCAN single point, 3 runs (6 atoms): from 6 s (16 k-points) to 9 s (192 k-points) on 4 vCPUs, summing to 24 s.", "r²SCAN relaxation (6 atoms, 48 k-points, 4 steps): 8 s on 4 vCPUs (Intel Xeon).", "r²SCAN0 relaxation (6 atoms, 16 k-points, 2 steps): 10 s on 16 vCPUs (AMD EPYC).", "r²SCAN single point with band energies, 2 runs (6 atoms, 48 k-points): 7 s (bands at 11 k-points) and 14 s (bands at 88 k-points) on 4 vCPUs (Intel Xeon).", "r²SCAN0 single point with band energies (6 atoms, 45 k-points, bands at 4 k-points): 9 s on 16 vCPUs (AMD EPYC).", "Together these used 8.6 vCPU-minutes."]}}